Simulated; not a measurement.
{"formula": "YAu2Ga", "space_group": "P6_3/mmc", "property": "surface energy and work function", "of": {"face": "(1 0 -1 2)", "terminations": ["2 Au, with YAu at 1.00 Å beneath it as cut", "YAu, with 2 Ga at 0.48 Å beneath it as cut"]}, "method": {"name": "r²SCAN on a slab", "program": "dft", "known_error": "In our r²SCAN tests, work functions were 0.2 eV too low on average and up to 0.7 (37 faces of 16 crystals), and five elements' mean surface energies within 21% of measurement; compounds' are untested."}, "notes": ["The surface stress is rough: in our test on one face of a metal, it went from 0.8 to 1.9 N/m with the mesh and the thickness.", "The slab's two sides differ, so its energy and stress are their means, and any pair of numbers is in the order of the terminations.", "The slab is bare and stoichiometric. A learned potential (PET-OMat) chose its cut and starting positions, from which r²SCAN relaxed it, with its middle held. A reconstruction may have been missed, and no other thickness was tried.", "The values leave out spin–orbit coupling."], "caution": "Some of these results are doubtful; see the notes after them.", "structure": {"cell": {"a": 4.533, "c": 9.064}, "sites": [["Y", "2c", "1/3", "2/3", 0.25], ["Au", "4f", "1/3", "2/3", 0.5875], ["Ga", "2a", 0, 0, 0]], "relaxed_in": "r²SCAN", "starting_structure": "a calculated one from the Alexandria database", "slab": {"atoms": 32, "thickness_A": 11.9, "surface_cell": {"a": 4.53, "b": 11.99, "gamma": 90.0}}}, "values": {"mean_surface_energy_J_per_m2": 1.13, "work_function_eV": [4.27, 3.49], "mean_tensile_surface_stress_averaged_over_directions_N_per_m": 0.4, "outer_atoms_move_out_from_slab_middle_A": [{"Au": {"least": -0.35, "greatest": -0.23}}, {"Au": 0.01, "Y": -0.3}]}, "ground_state": {"method": "r²SCAN", "program": "dft", "energy_above_hull_meV_per_atom": 17, "magnetic_order": "none"}, "notes_on_the_results": {"notes": ["Relaxing moves Ga atoms by up to 1.4 Å, so the values are of a face that has rearranged, and may no longer end as it was cut.", "The cut breaks 14.7 Y–Au (3.00 to 3.06 Å), 11.0 Y–Ga (3.46 Å), 9.2 Au–Ga (2.73 Å) and 7.4 Au–Au (2.95 to 3.06 Å) bonds per nm², for the two new faces together.", "Another cut of this face gives 1.12 J/m²."]}, "run_times": {"this_property": ["The learned potential PET-OMat, first guess at the structure, which DFT may not use (8 atoms): 7 s on 4 vCPUs (AMD EPYC).", "The learned potential PET-OMat, screening and relaxations of candidate slabs, 4 runs (at most 112 atoms): from 41 s (1 face) to 6.5 min (13 faces) on 16 vCPUs (AMD EPYC), summing to 10 min.", "r²SCAN relaxation in a fixed cell, 7 runs (cell with vacuum): from 16 s (16 atoms, 64 k-points, 4 steps) to 1.9 min (64 atoms, 16 k-points, 7 steps) on 16 vCPUs, summing to 6.5 min.", "r²SCAN single point, 10 runs: from 10 s (16 atoms, 144 k-points, cell with vacuum) to 2.4 min (48 atoms, 36 k-points, cell with vacuum) on 16 vCPUs, summing to 9.9 min.", "r²SCAN single point, 3 runs (8 atoms): from 28 s (1,152 k-points) to 2.2 min (1,320 k-points) on 4 vCPUs (Intel Xeon), summing to 4.0 min.", "Together these used 7.3 vCPU-hours.", "These runs were for 7 cuts of its faces together."]}}